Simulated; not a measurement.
{"material": "amorphous Tb₂O₃ on Si", "family": "amorphous insulators on silicon, germanium and other cubic channels", "design": {"channel": "Si", "host": "Tb", "guest": null, "share": 0.2, "nitrogen": 0}, "what": "band alignment of amorphous Tb₂O₃ and Si(001), as the mean of 10 stacks", "method": "A stack is periodic, with two abrupt interfaces on Si(001), and has no native oxide, interlayer, hydrogen or fixed charge. The insulator has just enough extra anions to take the electrons of the faces' cut bonds. The insulator was melted and quenched between the faces by the learned potential PET-MAD, with every mass set to 25 u, under restraints that keep the channel whole, its back bonds free of anions, the anions apart and the film unpolarised. Then r²SCAN relaxed it for up to about eight steps at one k-point, with the channel's inner planes held, and lined up the two sides by the potentials at their atoms. The insulator's edges are medians over 6 cells of the glass alone, which PET-MAD quenched and r²SCAN relaxed. They are from PBE0 with 1/ε∞ of exact exchange, in one snapshot of PET-MAD's zero-point and 300 K vibrations. The channel's edges are HSE06's at r²SCAN's lattice, with the valence edge raised as spin–orbit coupling raises r²SCAN's. The code is our DFT code, but for the channel's lattice and spin–orbit shift and the glass's ε∞, which are VASP's. The optical permittivity is from r²SCAN in VASP.", "check_against_measurements": {"summary": "This method failed its check, against internal photoemission from one group on 12 channels and photoemission from seven groups on silicon. Between channels, a change in the insulator's conduction edge over the channel's valence edge was 0.68 eV off (root mean square), where 0.5 was allowed and predicting no change gives 0.70. A change of insulator was 0.69 eV off for electrons, against 0.64, and 0.87 for holes, against 0.92. Without silica, both were about twice as far off as predicting no change. Against internal photoemission, the conduction edges of insulators other than silica lay 0.5 eV too low on silicon, on average, and 0.5 eV too high on germanium. Barriers for holes were 0.7 eV too high on average, and Al₂O₃'s and HfO₂'s on silicon 0.9 to 2.3 eV too high. Nine of the alloy channels weren't compared, SiGe among them. The channel's gap, which the barrier for electrons subtracts, is unchecked, as are the density, the permittivity and the bonds.", "properties": {}}, "known_limit": "Where our DFT code holds a lanthanide's 4f shell in the core, it uses pslibrary's PAW files with an added f projector. That projector was set by agreement with VASP, so a repeat in VASP isn't wholly independent.", "caveats": ["The potential feels no long-range field, and it sets where the ions near the interface end up, and so the interface's dipole. Melting eight pairs again in r²SCAN moved their mean barriers by up to 0.7 eV, and the standard errors leave that out.", "A stack has a gap if r²SCAN gives it over 0.3 eV at its one k-point. The others are averaged in, and the mean is unsound if they are the majority.", "The learned potential treated Tb as Y. DFT has Tb with its 4f shell in the core, so the edges leave out any 4f levels.", "By our own rule, a cell is partly crystallised if its cations' strongest Bragg peak is over half a perfect crystal's. Glassy ones have 0.15 to 0.4 of it, and some lie between.", "The hybrid's gaps of these glasses can miss those of real films by about 2 eV either way. Silica's is 9.9 eV against a measured 8.9 (Afanas'ev and Stesmans, 2000)."], "percent_of_stacks_with_a_gap": 100.0, "channel_gap_ev": 1.117, "values": {"electron_barrier_ev": 1.455, "hole_barrier_ev": 2.587, "insulator_gap_ev": 5.158, "density_g_cm3": 7.695, "optical_permittivity": 3.812}, "standard_errors_of_sampling": {"electron_barrier_ev": 0.125, "hole_barrier_ev": 0.096, "insulator_gap_ev": 0.106, "density_g_cm3": 0.06, "optical_permittivity": 0.028}, "standard_deviation_between_stacks_ev": 0.287, "with_the_glass_edges_from": {"r2scan": {"electron_barrier_ev": 0.841, "hole_barrier_ev": 1.698}, "hse06": {"electron_barrier_ev": 1.175, "hole_barrier_ev": 2.335}, "dielectric_dependent_pbe0_at_rest": {"electron_barrier_ev": 1.554, "hole_barrier_ev": 2.775}}, "partly_crystallised_but_counted_with_the_rest": {"stacks": "3 of 10", "cells_of_the_glass": "3 of 6"}, "definitions": "The barrier for holes is the channel's valence edge less the insulator's, and that for electrons is the insulator's conduction edge less the channel's. By our own rule, the glass's valence edge passes over one filled level for every 20 anions, which in oxides usually puts it 0.2 to 0.7 eV under the highest, and with nitrogen can put it further. Its conduction edge passes over up to as many empty levels that are spread over fewer than ten atoms.", "run_times": ["r²SCAN and HSE06 on the channel's crystal in our DFT code (8 atoms): 26 s on 16 vCPUs (Intel Xeon).", "melt, quench and vibrations of the glass with PET-MAD, 6 runs (95 atoms): 2,027 to 2,539 s each on 4 vCPUs (AMD EPYC).", "r²SCAN relaxation of the glass in our DFT code, 6 runs (95 atoms): 109 to 561 s each on 16 vCPUs (AMD EPYC, Intel Xeon).", "levels of the glass in our DFT code, once with HSE06 and twice with dielectric-dependent PBE0, 6 runs (95 atoms): 208 to 405 s each on 16 vCPUs (AMD EPYC).", "melt and quench of the insulator on the channel with PET-MAD, 10 runs (209 atoms): 478 to 1,571 s each on 16 vCPUs (AMD EPYC, Intel Xeon).", "r²SCAN relaxation of the stack in our DFT code, 10 runs (209 atoms): 155 to 253 s each on 16 vCPUs (AMD EPYC, Intel Xeon)."]}